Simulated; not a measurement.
{"material": "amorphous SnO₂", "defect": "H in place of O", "method": "These results are calculated by density functional theory, in the hybrid HSE06 unless a key names another functional. The film is modelled by 6 periodic cells, with no surface, which were chosen from 8 for a low energy and a wide gap. First the learned potential PET-MAD-S 1.6 quenched them from the melt at about 60 K/ps, with springs to keep hot anions from pairing. r²SCAN then aged each by keeping whichever of over 100 local disturbances lowered it, and r²SCAN+rVV10 relaxed it to zero stress. Plain r²SCAN then relaxed its atoms once more. Each site is a random O atom of a cell. The film only relaxes about the defect, and isn't melted or annealed with it, so an impurity that was there during growth may be bonded otherwise. Our plane-wave PAW DFT code relaxed each charge at fixed volume and spin, first in r²SCAN (500 eV) from distorted starts and from the neighbouring charges' structures, and then in HSE06 (450 eV) from the best of those, at the k-point (¼, ¼, ¼), with Γ too for the band edges. Spin–orbit coupling and zero-point motion are left out. Charged cells have Kumagai and Oba's correction, and vertical levels that of Gake et al., both in our own code, with the film's dielectric constants from perturbation theory in r²SCAN, at Γ in one to three of its cells.", "known_error": "In our tests, mostly on vacancies, H and main-group guests in oxides and nitrides, a site's thermodynamic level in HSE06 moved by 0.05 eV in VASP at the same structures (root mean square), by 0.2 in a cell four times as large, and by 0.2 with 60% more starts, which moved a mean of six sites by 0.1. Most hardly moved, and a few by 1 eV or more. Those starts moved HSE06's vertical levels by 0.4 eV, and formation energies in both HSE06 and r²SCAN by 0.2, apart from two sites in Si₃N₄. Where we compared them, HSE06's gaps of such cells lay from about 1.5 eV under measured ones (SiO₂ and AlN) to about 1 over (Nb₂O₅), so whether a level near an edge is in a real film's gap isn't settled.", "check_against_measurements": "In HSE06, eleven vertical levels in amorphous oxides were 0.9 eV from measured absorption, photoemission and detrapping energies (root mean square), which misses our bar of 0.6, though an absorption also has the attraction that these leave out. The error in a change was 1.2 eV, against 2.1 for predicting none. HSE06's thermodynamic levels in two silicate glasses failed against redox potentials in melts: under 80% of pairs were in order, and changes were worse than predicting none. A melt compensates each charge and these cells don't, and the errors follow the defect's charge, by about 1 eV for each unit.", "definitions": "A level is the Fermi level at which two relaxed charges are equal in energy, whatever barrier lies between them. A vertical level keeps the atoms of its first charge, and has no attraction between electron and hole. Each method's edges are its own highest filled and lowest empty levels of the same cell with nothing added. They can be tail states, and they and the film's own traps can lie on the miscoordinated atoms that a fast quench leaves. U is the level at which a charge gains an electron less that at which it loses one. It is given only at sites where every carrier is on or beside the defect, so its mean needn't be the difference of the mean levels. A carrier counts as spread if under about half of it lies in a sphere of 15 atoms' volume. So small a cell can't hold a shallow, hydrogen-like state. A state with no unpaired electron is spin-restricted. Each method has its own state of each charge, which is the lowest that it found, except that one with a spread carrier has to be 0.7 eV lower to count, and one with a carrier trapped elsewhere 0.5 eV. Charges that weren't tried can be lower, as the film itself can trap further carriers. A bond is any contact within 0.45 Å of the covalent radii's sum that no third atom bridges at over 80°. Formation energies have the Fermi level at the method's own valence edge, and exchange atoms with H₂ molecules and O₂ molecules. They leave out what the glass itself gained, where undoing the defect shows a gain. An atom's spin or share is that in its Voronoi cell.", "charges_tried": ["+1", "0", "−1"], "site": "1 of 6", "place_angstrom": [9.54, 6.23, 1.57], "bonds_of_the_O_that_was_there_in_r2scan": "Sn at 2.01, Sn at 2.08, Sn at 2.18 Å", "the_host_cells_atoms_by_number_of_bonds_in_r2scan": {"O": {"2": 5, "3": 62, "4": 3}, "Sn": {"5": 4, "6": 29, "7": 2}}, "structure_before_relaxing_made_from_the_r2scan_host": {"lattice_angstrom": [[10.602, -0.053, 0.239], [-0.054, 11.12, -0.264], [0.242, -0.263, 10.924]], "positions_angstrom": {"O1": [1.65, 2.74, 5.68], "O2": [2.66, 5.49, 4.96], "O3": [7.41, 0.37, 5.89], "O4": [7.92, 1.94, 10.71], "O5": [7.89, 7.02, 9.37], "O6": [4.14, 10.23, 9.63], "O7": [2.91, 3.25, 3.35], "O8": [1.44, 6.96, 2.18], "O9": [3.65, 5.37, 1.95], "O10": [7.03, 9.07, 6.51], "O11": [3.47, 8.07, 3.47], "O12": [10.65, 2.33, 10.8], "O13": [3.92, 4.09, 7.29], "O14": [6.04, 5.16, 8.95], "O15": [4.78, 7.56, 8.81], "O16": [5.11, 10.48, 3.61], "O17": [9.92, 7.52, 5.98], "O18": [1.2, 3.6, 8.35], "O19": [5.1, 0.08, 7.73], "O20": [2.6, 2.43, 0.7], "O21": [1.76, 8.04, 5.67], "O22": [6.8, 9.24, 9.36], "O23": [4.66, 9.25, 1.39], "O24": [6.0, 4.23, 0.2], "O25": [6.29, 0.24, 0.86], "O26": [1.23, 9.69, 3.37], "O27": [10.28, 8.67, 0.26], "O28": [3.11, 0.75, 3.04], "O29": [4.24, 9.07, 6.22], "O30": [2.21, -0.26, 6.39], "O31": [0.73, 4.78, 10.64], "O32": [10.18, 0.69, 7.74], "O33": [8.98, 3.09, 8.54], "O34": [6.59, 1.6, 3.68], "O35": [6.72, 6.08, 1.84], "O36": [3.02, 1.63, 8.25], "O37": [5.17, 6.5, 6.67], "O38": [0.28, 1.32, 3.95], "O39": [4.67, 1.36, 5.63], "O40": [7.97, 6.03, 4.22], "O41": [0.48, 0.4, 1.63], "O42": [7.64, 8.59, 0.93], "O43": [5.81, 3.66, 4.88], "O44": [5.17, 2.55, 1.91], "O45": [4.93, 7.05, 0.31], "O46": [6.6, 2.84, 7.31], "O47": [5.47, 1.95, 9.53], "O48": [8.61, 4.67, 10.46], "O49": [2.73, 6.84, 10.25], "O50": [7.82, 0.35, 8.64], "O51": [9.52, 8.58, 3.3], "O52": [3.47, 4.07, 9.98], "O53": [8.45, 3.22, 2.33], "O54": [2.49, 6.27, 7.48], "O55": [9.6, 10.63, 10.35], "O56": [7.67, 5.95, 6.82], "O57": [8.22, 11.07, 2.39], "O58": [10.66, 5.15, 7.08], "O59": [10.64, 6.65, 9.26], "O60": [1.75, 9.07, 8.59], "O61": [0.66, 3.79, 2.19], "O62": [6.53, 8.31, 3.24], "O63": [2.26, 9.52, 0.71], "O64": [1.62, 0.42, 9.66], "O65": [8.85, 3.56, 5.44], "O66": [9.93, 10.46, 5.32], "O67": [9.52, 8.97, 8.14], "O68": [0.2, 5.81, 4.02], "O69": [4.99, 6.31, 4.19], "Sn70": [1.95, 5.13, 3.09], "Sn71": [6.92, 5.88, 10.75], "Sn72": [9.34, 5.52, 5.63], "Sn73": [7.15, 1.9, 1.73], "Sn74": [8.64, 10.34, 6.86], "Sn75": [3.64, 7.3, 5.5], "Sn76": [6.51, 9.97, 2.09], "Sn77": [0.96, 10.14, 10.61], "Sn78": [3.13, 9.88, 2.65], "Sn79": [7.07, 3.28, 9.33], "Sn80": [10.19, 4.69, 9.04], "Sn81": [4.15, 3.81, 0.77], "Sn82": [4.93, 7.07, 2.36], "Sn83": [4.71, 2.22, 7.49], "Sn84": [6.59, 7.56, 7.84], "Sn85": [0.79, 0.98, 5.91], "Sn86": [2.92, 10.64, 7.94], "Sn87": [4.02, 8.39, 10.51], "Sn88": [3.98, 5.65, 8.75], "Sn89": [5.54, 10.44, 5.61], "Sn90": [6.33, 5.49, 5.34], "Sn91": [4.56, 2.13, 3.8], "Sn92": [0.55, 7.86, 4.03], "Sn93": [9.67, 4.19, 1.18], "Sn94": [8.71, 8.8, 10.06], "Sn95": [9.99, 10.62, 3.24], "Sn96": [6.08, -0.03, 9.67], "Sn97": [1.54, 1.96, 2.46], "Sn98": [2.0, 2.49, 9.81], "Sn99": [9.46, 1.25, 9.55], "Sn100": [8.16, 7.27, 2.6], "Sn101": [7.34, 2.36, 5.42], "Sn102": [0.69, 6.99, 0.25], "Sn103": [2.0, 4.42, 6.6], "Sn104": [0.64, 7.77, 7.4], "H105": [9.54, 6.23, 1.57]}}, "gap_in_hse06_ev": 2.41, "gap_in_r2scan_ev": 1.31, "levels": [{"charges": "+1/0", "above_valence_edge_in_hse06_ev": null, "below_conduction_edge_in_hse06_ev": null, "notes_on_hse06": ["Here there is no value, as a carrier is spread over the cell at charge 0."]}, {"charges": "0/−1", "above_valence_edge_in_hse06_ev": null, "below_conduction_edge_in_hse06_ev": null, "notes_on_hse06": ["Here there is no value, as a carrier is spread over the cell at charge 0 and −1."]}], "states_in_hse06": [{"charge": "+1", "unpaired_electrons": 0, "lowest_of_the_charges_tried_at_fermi_levels": "throughout the gap", "formation_energy_in_hse06_ev": 0.25, "formation_energy_in_r2scan_ev": 1.36, "correction_included_in_hse06_ev": 0.06, "bonds_of_the_added_H": "Sn at 1.78 Å", "unpaired_electrons_tried_in_either_method": [0], "starts": {"HSE06": 1, "r²SCAN": 6}, "largest_force_ev_per_angstrom": 0.027, "relaxed_positions_of_atoms_that_moved_over_0.15_angstrom": {"O8": [1.3, 6.9, 2.12], "O18": [1.25, 3.76, 8.47], "O23": [4.66, 9.4, 1.34], "O31": [0.66, 5.0, 10.81], "O33": [8.96, 3.21, 8.64], "O48": [8.74, 4.84, 10.64], "O49": [2.91, 6.83, 10.14], "O59": [10.79, 6.7, 9.22], "O63": [2.22, 9.34, 0.64], "Sn102": [0.95, 7.16, 0.13], "H105": [9.38, 6.19, 1.89]}}, {"charge": "0", "unpaired_electrons": 1, "carriers": "some spread over the cell", "bonds_of_the_added_H": "Sn at 1.77 Å", "atoms_with_most_spin": [{"atom": "Sn84", "spin": 0.02, "from_the_added_atom_angstrom": 6.0, "bonds": "O at 2.02, O at 2.04, O at 2.08, O at 2.14, O at 2.15, O at 2.31 Å"}], "unpaired_electrons_tried_in_either_method": [1], "starts": {"HSE06": 3, "r²SCAN": 9}, "largest_force_ev_per_angstrom": 0.04, "relaxed_positions_of_atoms_that_moved_over_0.15_angstrom": {"O8": [1.3, 6.9, 2.13], "O18": [1.26, 3.76, 8.47], "O31": [0.66, 5.0, 10.82], "O33": [8.96, 3.22, 8.65], "O48": [8.75, 4.84, 10.65], "O49": [2.92, 6.82, 10.14], "O59": [10.79, 6.71, 9.23], "O63": [2.21, 9.33, 0.63], "Sn102": [0.96, 7.17, 0.14], "H105": [9.38, 6.19, 1.91]}}, {"charge": "−1", "unpaired_electrons": 0, "carriers": "some spread over the cell", "bonds_of_the_added_H": "Sn at 1.77 Å", "other_minima": [{"uncorrected_energy_over_this_in_hse06_ev": 0.8, "unpaired_electrons": 2}], "unpaired_electrons_tried_in_either_method": [0, 2], "starts": {"HSE06": 2, "r²SCAN": 18}, "largest_force_ev_per_angstrom": 0.019, "relaxed_positions_of_atoms_that_moved_over_0.15_angstrom": {"O8": [1.3, 6.91, 2.12], "O18": [1.26, 3.76, 8.47], "O31": [0.66, 4.99, 10.82], "O33": [8.97, 3.21, 8.64], "O48": [8.75, 4.83, 10.65], "O49": [2.92, 6.81, 10.14], "O59": [10.79, 6.71, 9.24], "O63": [2.21, 9.33, 0.63], "Sn102": [0.95, 7.16, 0.13], "H105": [9.37, 6.2, 1.9]}}]}